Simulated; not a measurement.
{"formula": "Li2MgPuSe4", "space_group": "P2/m", "property": "altermagnetism and spin splitting", "method": {"name": "r²SCAN", "program": "dft", "known_error": "Its classing of a given order agreed with a second analysis for all 137 antiferromagnets in our tests, so it is as sure as the calculated order and structure."}, "notes": ["These values belong to the calculated collinear order, which may well not be the real one, and another order would have others.", "The values leave out spin–orbit coupling.", "The remaining notes are on the crystal's structure and ground state.", "A partly filled 5f shell has several states in r²SCAN, and a calculation can end in one that is up to 0.1 eV per atom above the lowest, with another gap and another ranking of the magnetic orders.", "The moments on plutonium are the spins alone, without the orbital moment, which opposes the spin and is usually as large or larger. The real moments on plutonium, and their order, may be quite different, or they may vanish. With five 5f electrons plutonium's real moment is about 1 μB at most, and with six it is zero, so a larger spin here doesn't mean a larger real moment.", "r²SCAN puts the filled 5f levels of plutonium too high and the empty ones too low, so the real gap may be much wider than r²SCAN's.", "r²SCAN can choose the wrong magnetic order, or give one to a crystal that really has none."], "structure": {"cell": {"a": 6.788, "b": 4.038, "c": 6.818, "beta": 109.07}, "sites": [["Li", "1a", 0, 0, 0], ["Li", "1e", 0.5, 0.5, 0], ["Mg", "1f", 0, 0.5, 0.5], ["Pu", "1g", 0.5, 0, 0.5], ["Se", "2m", 0.2419, 0, 0.7426], ["Se", "2n", 0.2472, 0.5, 0.2488]], "relaxed_in": "r²SCAN", "starting_structure": "a calculated one from the Alexandria database"}, "values": {"is_altermagnet": false, "largest_spin_moment_within_a_sphere_μB": 4.21}, "ground_state": {"method": "r²SCAN", "program": "dft", "energy_above_hull_meV_per_atom": 24, "magnetic_order": "antiferromagnetic"}, "notes_on_the_results": {"notes": ["In the calculated order, spins are opposed in all of the Pu–Pu pairs at 4.04 Å. The real crystal's pattern can be another.", "It isn't an altermagnet, since a translation takes one spin's atoms to the other's, which makes the two spins' bands the same at every k-point. None of the orders that were searched is one."]}}